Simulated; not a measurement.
{"formula": "KCoF3", "space_group": "Pm-3m", "property": "relaxed structure and ground state", "method": {"name": "LAK", "program": "VASP 6.6.1", "in_general": "The crystal is relaxed with density functional theory in VASP, a plane-wave PAW code, using LAK, a meta-GGA functional, with spin. DFT starts from a learned potential's guess (PET-MAD or PET-OMat) where that lies near the starting structure, and from the starting structure too where the guess goes far. A few collinear magnetic orders are tried wherever a moment survives, and the relaxation keeps the starting symmetry unless such an order lowers it. All this is at 0 K, for perfectly ordered crystals, without zero-point energy, spin–orbit coupling, a Hubbard U or long-range dispersion forces. VASP gives the energies, forces and stresses, and our own optimiser moves the atoms and the cell, with the stress corrected for the finite cutoff."}, "caution": "Some of these results are doubtful; see the notes after them.", "structure": {"cell": {"a": 4.071}, "sites": [["K", "1a", 0, 0, 0], ["Co", "1b", 0.5, 0.5, 0.5], ["F", "3c", 0, 0.5, 0.5]], "relaxed_in": "LAK", "starting_structure": "a measured one from the Crystallography Open Database", "before_relaxation": {"space_group": "Pm-3m", "cell": {"a": 4.071}, "sites": [["K", "1a", 0, 0, 0], ["Co", "1b", 0.5, 0.5, 0.5], ["F", "3c", 0, 0.5, 0.5]]}}, "values": {"volume_Å3_per_atom": 13.5, "density_g_per_cm3": 3.82, "formation_energy_eV_per_atom": -2.818, "band_gap_eV": 1.99, "least_direct_gap_eV": 2.02, "magnetic_order": "antiferromagnetic", "net_spin_moment_μB_per_formula_unit": 0.0, "largest_atomic_spin_moment_μB": 2.62}, "measured": ["Measured at an unlisted temperature: a = 4.071 Å (Knox, Acta Crystallographica 14, 583, 1961; COD 2310428). The relaxed volume is the same."], "notes_on_the_results": {"notes": ["Relaxed KCoF₃: space group Pm-3m, 5 atoms in the primitive cell, 13.50 Å³ per atom, 3.82 g/cm³", "Neighbours: K has 12 F at 2.88 Å [KF₁₂ cuboctahedron]. Co has 6 F at 2.04 Å [CoF₆ octahedron]. F has 2 Co at 2.04 Å (180° apart) and 4 K at 2.88 Å. The shortest K–Co distance is 3.53 Å.", "Formation energy: −2.818 eV per atom, from bcc K (space group Im-3m), ferromagnetic fcc Co (space group Fm-3m; LAK puts this form 66 meV per atom lower than hcp Co) and F₂ molecules.", "Magnetism: antiferromagnetic, with no net moment. Spins are opposed in all of the Co–Co pairs at 4.07 Å and in none at 5.76 Å. The spins form alternating (111) layers, 2.4 Å apart. The pairs that F bridges at over 140° are Co–F–Co at 4.07 Å (180°), all opposed. The moments within atomic spheres, whose radii are about 0.4 of each atom's shortest bond and so grow with it, are Co ±2.62 μB.", "This is the lowest state found from 20 collinear starts. On one structure close to the final one, rougher runs with fewer k-points give the states these energies in meV per Co, by the share of Co–Co pairs that are opposed: this order (all at 4.07 Å), −555; half at 4.07 Å, −520; 1/3 at 4.07 Å, −477; 2/3 at 4.07 Å, −408; parallel, 0. With the full k-points, this state lies 139 meV per Co below parallel spins. Its orbitals stay ordered only under a strain of 1.5%, more than they cause, so that was kept, and its energy is a little above its minimum. In the list, the state at 0 is a metal.", "The starting symmetry leaves electrons in a partly filled degenerate level, so strains that split it were tried too, and led to this state. Parallel spins weren't found with it split alike, so the difference between the two isn't a coupling of spins alone, and isn't counted as one.", "That distortion strains the crystal by up to 1.5%, which is averaged out in the structure above.", "Band gap (LAK): 1.99 eV, indirect. The least direct gap is 2.02 eV. That is in the zone of the magnetic cell, which is twice as large as the crystal's primitive cell and folds its bands."]}, "run_times": {"this_calculation": ["VASP, LAK single point, 27 runs: from 35 s (5 atoms, 256 k-points, light settings) to 11 min (20 atoms, 32 k-points, spin-polarised, light settings) on 4 vCPUs, summing to 1.8 h.", "The learned potential PET-OMat, finite-difference Hessian to precondition DFT's relaxation, 7 runs: from 8 s (5 atoms) to 11 s (10 atoms) on 4 vCPUs (Intel Xeon), summing to 66 s.", "VASP, LAK relaxation, 2 runs (5 atoms, spin-polarised): 3.2 min (250 k-points, 3 steps) and 5.6 min (128 k-points, 4 steps) on 4 vCPUs (AMD EPYC).", "VASP, LAK relaxation, 5 runs (10 atoms, spin-polarised): from 4.9 min (48 k-points, 4 steps) to 50 min (48 k-points, 11 steps) on 16 vCPUs, summing to 90 min.", "VASP, LAK single point with band energies (10 atoms, 196 k-points, bands at 87 k-points, spin-polarised): 9.4 min on 16 vCPUs (Intel Xeon).", "Together these used 34 vCPU-hours."]}}